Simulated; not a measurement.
{"formula": "Rb6O2Se", "space_group": "C2/m", "property": "refractive index and optical absorption", "method": {"name": "r²SCAN+rVV10 by independent particles, moved to HSE06's gap, without excitons, local fields, phonons or spin–orbit coupling", "program": "dft", "known_error": "In our tests on 54 crystals with direct gaps over 1.2 eV, it missed the refractive index measured below the gap by 3% on average, while Abbe numbers were about a quarter too high, and absorption near the edge was often only half the measured."}, "notes": ["The onsets share the error of HSE06's gap. In our tests on 150 semiconductors to which it gave 1 to 4 eV, HSE06 missed the measured gap by 0.3 eV on average, and was up to about 1 eV too narrow in ionic ones."], "caution": "Some of these results are doubtful; see the notes after them.", "values": {"refractive_index_at_long_wavelengths": 1.78, "electronic_permittivity": 3.18, "refractive_index_at_589_nm": 1.95, "refractive_index_at_589_nm_by_polarisation": {"along b": 1.89, "at 41° from a": 1.93, "at 10° from c": 2.02}, "birefringence_at_long_wavelengths": 0.055, "birefringence_at_589_nm": 0.137, "abbe_number": null, "onset_of_direct_absorption_at_1_per_μm_eV": 1.72, "onset_above_band_gap_eV": 0.29, "onset_of_direct_absorption_at_10_per_μm_eV": 2.8, "direct_absorption_at_589_nm_per_μm": 4.2, "efficiency_of_an_ideal_solar_cell_0.5_μm_thick_by_direct_absorption_percent": 23.4}, "structure": {"cell": {"a": 13.923, "b": 5.456, "c": 10.14, "beta": 120.39}, "sites": [["Rb", "4i", 0.0164, 0, 0.6747], ["Rb", "4i", 0.2622, 0, 0.3987], ["Rb", "4i", 0.3319, 0, 0.8893], ["O", "4i", 0.1766, 0, 0.5966], ["Se", "2a", 0, 0, 0]], "relaxed_in": "r²SCAN+rVV10", "starting_structure": "a calculated one from the Alexandria database"}, "ground_state": {"method": "r²SCAN+rVV10", "program": "dft", "energy_above_hull_meV_per_atom": 74, "magnetic_order": "none"}, "notes_on_the_results": {"notes": ["Every transition is moved up by 0.86 eV, which makes the least direct gap 1.48 eV, as in HSE06. The band gap in HSE06 is 1.44 eV, and without phonons nothing is absorbed between the two.", "The transition across r²SCAN+rVV10's least direct gap, at Γ, is forbidden or nearly so: its Kane energy 2|p|²/m is under 0.01 eV. No transition at that point up to 3.0 eV higher has a mean Kane energy of 1 eV.", "Some polarisation reaches 1 per μm at 1.64 eV, and at 1.90 eV all of them do, a spread of 0.26 eV. The first polarisation lies along b and the last at 17° from c, 90° apart.", "Up to 8 eV, the mean ε₂, smoothed by 0.1 eV, has 5 peaks, of which the lowest in energy and the most prominent are 1.9 at 3.2 eV, 1.7 at 4.9 eV, 1.9 at 6.0 eV and 2.2 at 6.9 eV.", "Light of 589 nm lies above the direct gap, so the index there is the real part of a complex one, which we haven't tested and which can change fast with the wavelength. The mean index doesn't rise from 656 nm to 486, where it is 1.98 and 1.95, so it has no Abbe number.", "Sunlight (AM1.5G) offers 31.3 mA/cm² above the band gap of 1.44 eV, of which a film 500 nm thick on a mirror, with no reflection at its front, absorbs 22.5. With only the radiative loss of a perfect absorber with that gap, a film's efficiency would be 23.4%. That is as uncertain as the absorption near the edge.", "The shift exceeds the gap that it corrects, so the strength of the absorption near the edge is uncertain.", "The remaining notes are on the crystal's structure and ground state.", "At its size, the gap in r²SCAN+rVV10 is typically 20 to 40% too narrow, by our tests, and can be under half the real one."]}, "run_times": {"this_property": ["HSE06 single point with band energies (9 atoms, 60 k-points, bands at 4 k-points): 10 s on 16 vCPUs (AMD EPYC).", "r²SCAN+rVV10 single point with independent-particle optics (9 atoms, 108 k-points, 98 bands, k·p interpolation between the k-points): 1.7 min on 4 vCPUs (Intel Xeon).", "r²SCAN+rVV10 single point with independent-particle optics (9 atoms, 108 k-points, 1 k-point for the optics, 16 empty bands): 57 s on 4 vCPUs (Intel Xeon).", "Together these used 13 vCPU-minutes."]}}